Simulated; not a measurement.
{"formula": "InTaO4", "space_group": "P2/c", "property": "core-level binding energy in X-ray photoemission", "of": {"line": "In 3d5/2"}, "method": {"name": "HSE06 without the valence electrons' spin–orbit coupling, with a core electron taken out of one atom in a supercell of 48 atoms, and the valence electrons relaxed (ΔSCF)", "program": "dft", "known_error": "In our tests without moments, this calculation in HSE06 put 15 measured lines of elements past Ti too low by 0.4 to 2.8 eV, so only differences between one element's crystals should be set against measurements."}, "notes": ["The hole leaves the supercell charged. The DFT code adds 0.55 eV for its periodic images, with the electrons' permittivity of 4.3 to 4.7 that it gives in r²SCAN.", "Counted from the valence band's top, an energy tells as much of that top as of the atom's charge, and a spectrum that is counted from the Fermi level would lie higher.", "The energies are the calculation's own, with no measured line to set their scale. In the supercell, the DFT code's search for a lower state of the electrons was off. Satellites, vibrations and surfaces are left out.", "The remaining notes are on the crystal's structure and ground state.", "In a wide-gap oxide of Ti, V, Nb, Ta, Mo or W, the gap in r²SCAN is typically 0 to 15% below the measured edge of absorption, by our tests."], "values": {"binding_energy_from_the_valence_band_top_eV": 439.1, "counted_from": "the valence band's top"}, "structure": {"cell": {"a": 4.842, "b": 5.799, "c": 5.168, "beta": 91.31}, "sites": [["In", "2e", 0, 0.1771, 0.25], ["Ta", "2f", 0.5, 0.6732, 0.25], ["O", "4g", 0.2404, 0.1202, 0.5993], ["O", "4g", 0.2856, 0.397, 0.0633]], "relaxed_in": "r²SCAN", "starting_structure": "a measured one from the Crystallography Open Database"}, "ground_state": {"method": "r²SCAN", "program": "dft", "energy_above_hull_meV_per_atom": 0, "magnetic_order": "none"}, "notes_on_the_results": {"notes": ["The same calculation in plain r²SCAN gives 442.16 eV. Part of that difference is the core's own, and alike in all of the element's crystals."]}, "run_times": {"this_property": ["HSE06 single point (12 atoms, 32 k-points): 13 s on 16 vCPUs (AMD EPYC).", "r²SCAN DFPT permittivity and Born charges with their ground state (12 atoms, 72 k-points, further k-points of its own for the field's response): 11 s on 16 vCPUs (Intel Xeon).", "pydefect, image-charge correction: 2 s on 4 vCPUs (Intel Xeon).", "HSE06 ΔSCF core-level binding energy from a ground state and a spin-polarised core-hole run (48 atoms, 2×2×2 k-mesh): 10 min on 16 vCPUs (AMD EPYC).", "r²SCAN single point (12 atoms, 32 k-points): 5 s on 4 vCPUs (AMD EPYC).", "r²SCAN ΔSCF core-level binding energy from a ground state and a spin-polarised core-hole run (48 atoms, 2×2×2 k-mesh): 27 s on 16 vCPUs (AMD EPYC).", "Together these used 2.9 vCPU-hours."]}}